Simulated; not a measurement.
{"formula": "NaAuF6", "space_group": "R-3", "property": "band gap", "method": {"name": "HSE06, without phonons or spin–orbit coupling, but for the values that name the coupling", "program": "dft", "known_error": "In our one test on a compound with trivalent Cu, Ag or Au, the mixed-valent AgO, HSE06's gap was a few tenths of an eV narrower than the measured one, though it often overstates other metals' gaps between d levels."}, "notes": ["If this gap lies between the filled and the empty d levels of Au, excitations within that shell can absorb light far below it.", "The change that spin–orbit coupling makes to the gap is from HSE06 made self-consistent with it.", "Coordinates of k are in the reciprocal axes of the conventional cell."], "values": {"band_gap_eV": 4.54, "gap_type": "direct", "valence_top_at": "zone-boundary point k = (0, 0.5, 1)", "conduction_bottom_at": "zone-boundary point k = (0, 0.5, 1)", "least_direct_gap_eV": 4.54, "band_gap_with_spin_orbit_eV": 4.5, "least_direct_gap_with_spin_orbit_eV": 4.5}, "structure": {"cell": {"a": 5.159, "c": 14.839}, "sites": [["Na", "3a", 0, 0, 0], ["Au", "3b", 0, 0, 0.5], ["F", "18f", 0.0113, 0.3055, 0.4248]], "relaxed_in": "r²SCAN", "starting_structure": "a calculated one from the Alexandria database"}, "ground_state": {"method": "r²SCAN", "program": "dft", "energy_above_hull_meV_per_atom": 0, "band_gap_eV": 2.89, "band_gap_with_spin_orbit_eV": 2.84, "magnetic_order": "none"}, "notes_on_the_results": {"notes": ["In hindsight, the test on AgO probably shows no error of HSE06's."]}, "run_times": {"this_property": ["HSE06 single point with band energies, 2 runs (8 atoms): 8 s (50 k-points, bands at 1 k-point) and 10 s (98 k-points, bands at 2 k-points) on 16 vCPUs (Intel Xeon).", "HSE06+SOC single point with band energies (8 atoms, 50 k-points, bands at 1 k-point): 40 s on 16 vCPUs (Intel Xeon).", "Together these used 15 vCPU-minutes."]}}